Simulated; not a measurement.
{"formula": "Pd8CuAg2", "space_group": "C2/m", "property": "plasma frequency and Fermi velocity", "method": {"name": "r²SCAN", "program": "The DFT code and BoltzTraP2 26.3.1", "known_error": "In our tests on 28 metals, its plasma frequencies missed the measured ones by 13% in the median and were mostly too high, most of all in the magnets Fe and FeSn, at 1.7 and 2.6 times the measured."}, "notes": ["BoltzTraP2 interpolated the bands from 15425 irreducible k-points. The sums over the Fermi surface are at 300 K, without spin–orbit coupling. The plasma frequency is Drude's, unscreened. All electrons are taken to have one mean free path λ, which isn't calculated. Correlations that make electrons heavier are left out.", "These are the figures of the magnetic order that is given, and can change much with that order."], "caution": "The crystal's structure or ground state is in some doubt; see the notes after the results.", "values": {"plasma_frequency_eV": 4.41, "rms_fermi_velocity_1e5_m_per_s": 3.51, "resistivity_times_mean_free_path_1e-16_ohm_m2": 11.7, "lowest_plasma_frequency_eV": 4.1, "highest_plasma_frequency_eV": 4.68, "resistivity_times_mean_free_path_along_best_axis_1e-16_ohm_m2": 9.59, "resistivity_times_mean_free_path_along_worst_axis_1e-16_ohm_m2": 14.3, "spin_polarisation_of_current_percent": 27}, "structure": {"cell": {"a": 14.177, "b": 3.877, "c": 6.257, "beta": 105.73}, "sites": [["Pd", "4i", 0.0871, 0, 0.4437], ["Pd", "4i", 0.1789, 0, 0.9093], ["Pd", "4i", 0.3691, 0, 0.8275], ["Pd", "4i", 0.4552, 0, 0.2698], ["Cu", "2a", 0, 0, 0], ["Ag", "4i", 0.2732, 0, 0.363]], "relaxed_in": "r²SCAN", "starting_structure": "a calculated one from the Alexandria database"}, "ground_state": {"method": "r²SCAN", "program": "dft", "energy_above_hull_meV_per_atom": 16, "magnetic_order": "ferromagnetic", "kind_of_order_is_decided_in_this_method": false}, "notes_on_the_results": {"notes": ["The plasma frequency is 4.68 eV along b, 4.41 at 30° from [101] and 4.10 at 13° from [10−1], with a root mean square of 4.41.", "The resistivity times λ is 9.59 × 10⁻¹⁶ Ω m² along b, 12.2 at 7° from c and 14.3 at 7° from the normal to the bc plane, with a harmonic mean of 11.7.", "The mean plasma frequency is 3.50 eV for the majority spin and 2.67 eV for the minority spin, which add in squares. In these sums the two spins have 0.33 and 0.58 states per eV and atom, with root-mean-square velocities of 4.61 and 2.67 × 10⁵ m/s. With one relaxation time, the current's spin polarisation is 27%, in favour of the majority spin.", "The remaining notes are on the crystal's structure and ground state.", "The magnetic order is undecided, since the lowest states are too close to rank with confidence. DFT often gives a metal weak moments that the real one lacks, so this one's may not be real."]}, "run_times": {"this_property": ["r²SCAN single point with band energies, 75 runs (11 atoms, 588 k-points, spin-polarised): from 26 s (bands at 128 k-points) to 2.5 min (bands at 395 k-points) on 16 vCPUs, summing to 65 min.", "BoltzTraP2, band interpolation and Boltzmann transport, 4 runs (11 atoms, 19 bands): from 20 s (128 irreducible k-points) to 68 s (2,740 irreducible k-points) on 4 vCPUs (AMD EPYC), summing to 2.4 min.", "BoltzTraP2, band interpolation and Boltzmann transport, 2 runs (11 atoms, 19 bands): 3.5 min (7,352 irreducible k-points) and 12 min (15,425 irreducible k-points) on 32 vCPUs (AMD EPYC).", "Together these used 26 vCPU-hours."]}}